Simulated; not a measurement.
{"material": "amorphous SiO₂/largely crystalline HfO₂ with an oxide layer of 50% Ga and 50% Sr", "family": "dipole layers between amorphous silica and largely crystalline hafnia", "design": {"dopant": "Sr", "codopant": "Ga", "share": 50}, "added_cations_1e14_per_cm2": {"Ga": 3.63, "Sr": 3.63}, "method": "Learned potentials made this structure. NEP89 quenched the two films, and PET-MAD relaxed them, and then, with every mass set to 25 u, melted the middle of the stack at 5000 K, held it at 3200 K for 4.5 ps, cooled it to 1400 K in 9 ps and then to 100 K, and relaxed it. r²SCAN at 500 eV (PAW, Γ point, dipole correction) then relaxed it for up to 12 steps, towards 0.12 eV/Å. Atoms tagged 0 stayed where the potentials put them, and those tagged 2 moved as one body. The undoped stacks' and crystalline oxides' values were calculated beforehand in the DFT code, with the same PAW files. A threshold shift is the vacuum step of a blank, which is the same stack with a layer of HfO₂, less this stack's.", "check_against_measurements": "This method missed its check: for six elements, differences between mean shifts were 0.32 V off, where 0.25 was allowed and predicting no change gives 0.44. That supports a large change's direction, and not its size. The other quantities are unchecked. No measured shift was compared for Ga. Measured with Sr alone, in other stacks: the most negative of five caps of unknown dose (Kirsch et al., Applied Physics Letters, 2008), whose shifts were 0.25 to 0.6 V in size (Sivasubramani et al., VLSI Symposium 2007).", "limits": "There is no silicon channel, gate metal or fixed charge, and the layer was put at the interface by hand. The potentials have no explicit long-range electrostatics. PET-MAD's energies favour large dipoles more than r²SCAN's do, so it probably exaggerates differences between layers. The slab's free faces can set its gap. The melt's height is fixed by an assumed volume for each oxide, which the added thickness mostly repeats.", "note": "This is one small glass. Its step scatters from glass to glass by 0.6 to 1.2 V, depending on the layer, so only the mean of many is a prediction. A state's shares are as the DFT code divides it among the atoms, and another division would give other shares.", "zero_of_the_shifts": "The blank only adds HfO₂ to HfO₂, which should shift nothing, yet its vacuum step lies 0.26 ± 0.05 V from that of the stack with no layer, for an unknown cause. So the zero of these shifts is unsure by about that much, and those from the blank were mostly more negative than the measured ones.", "threshold_shift_of_all_cells_V": {"mean": -0.615, "standard_error": 0.08, "cells": 128, "mean_from_the_stack_with_no_layer": -0.35}, "r2SCAN": {"vacuum_step_hafnia_less_silica_eV": -1.234, "slab_gap_eV": 4.08, "highest_filled_state_shares": {"O": 0.96, "Si": 0.04, "Hf": 0.0, "Sr": 0.0, "Ga": 0.0}, "lowest_empty_state_shares": {"O": 0.43, "Si": 0.01, "Hf": 0.54, "Sr": 0.01, "Ga": 0.03}, "threshold_shift_V": -0.032, "largest_force_left_eV_per_angstrom": 0.109, "dopants": {"Ga": {"effective_coordination_number": 4.14, "oxygen_bond_angstrom": 1.866, "share_of_its_oxygens_on_Si": 0.33, "share_of_its_oxygens_on_Hf": 0.67}, "Sr": {"effective_coordination_number": 5.76, "oxygen_bond_angstrom": 2.567, "share_of_its_oxygens_on_Si": 0.68, "share_of_its_oxygens_on_Hf": 0.36}}, "Si_O_Si_bridges": 42, "oxygens_on_one_Si": 13, "O_O_bonds": 0}, "structure_from_the_learned_potentials": {"cell_angstrom": [10.5, 10.5, 29.0], "elements": "O O Si O O O O O O Si Si O Si Si Si O O O Si O O O Si O O O Si Si O O Si O O O Si O Si O O Si O O O O O Si O Si O Si Si O O Si Si Si O O O O O Si O O O O Si Si O O O O Hf O O Hf Hf O O Hf O O O Hf O O O O O O O O O Hf O O O Hf Hf O O Hf O Hf O O Hf O Hf O Hf O O O Hf O Hf Hf O O O O O Hf Hf O Hf Hf Hf Hf O O O O O O Hf O O O O Hf O O O O O O O Sr O O Ga O Ga Sr Ga Ga O Sr O Sr", "tags": "011110111000001011111011111000010110111000100010011000110110111011010101211221211111222112112222112221111222212121111222221121121111112211222222111111111111111111", "positions_angstrom": [[4.499, 5.243, 8.212], [2.0, 2.579, 9.866], [2.34, 1.724, 13.742], [6.069, 6.275, 12.808], [3.113, 7.759, 11.826], [5.368, 9.921, 8.042], [5.724, 3.651, 12.529], [9.439, 6.653, 13.621], [8.641, 4.768, 11.179], [0.792, 3.009, 8.863], [7.914, 2.068, 6.588], [8.447, 5.785, 8.722], [2.76, 0.124, 5.848], [0.438, 2.083, 6.078], [8.688, 6.125, 10.321], [2.792, 8.955, 5.434], [1.239, 6.296, 12.826], [10.051, 6.854, 10.873], [9.181, 3.628, 18.995], [7.544, 7.171, 10.843], [0.049, 8.844, 12.666], [0.823, 3.657, 5.693], [4.287, 8.118, 10.802], [6.028, 1.246, 10.007], [8.014, 2.829, 18.15], [7.569, 2.463, 11.252], [9.036, 3.186, 11.174], [3.788, 9.513, 8.235], [1.086, 4.467, 8.144], [6.609, 2.054, 5.583], [2.963, 7.455, 6.265], [4.824, 6.726, 10.187], [4.731, 3.863, 5.958], [2.678, 0.209, 13.233], [4.631, 5.16, 9.79], [4.02, 1.155, 5.429], [2.96, 3.05, 11.081], [9.064, 8.564, 15.652], [5.57, 8.671, 11.703], [8.201, 5.135, 7.265], [9.337, 1.757, 5.835], [6.716, 5.608, 6.696], [9.822, 2.691, 12.465], [8.079, 3.522, 7.292], [2.84, 0.066, 7.467], [6.01, 0.874, 8.458], [5.863, 4.126, 10.003], [5.057, 2.26, 6.116], [9.622, 5.495, 6.494], [8.417, 7.57, 14.551], [5.959, 2.786, 10.947], [3.342, 8.028, 7.742], [1.396, 0.926, 5.388], [5.08, 5.308, 6.683], [2.76, 6.8, 13.053], [5.302, 4.949, 13.364], [7.493, 1.018, 7.779], [7.454, 6.601, 15.327], [2.2, 2.838, 12.532], [1.676, 6.366, 6.282], [3.367, 4.591, 10.658], [6.737, 7.583, 12.174], [9.925, 2.987, 9.774], [4.261, 6.503, 5.885], [3.717, 9.297, 9.863], [5.512, 4.762, 14.957], [0.707, 5.04, 6.632], [10.441, 7.298, 12.422], [0.707, 1.94, 7.66], [4.333, 2.212, 11.235], [5.08, 1.998, 7.729], [7.569, 8.396, 13.338], [9.087, 4.738, 22.073], [7.2, 0.09, 17.754], [7.211, 1.08, 14.433], [3.835, 2.151, 23.179], [7.335, 2.152, 23.181], [4.653, 10.068, 15.153], [5.584, 6.1, 23.554], [2.168, 8.85, 18.135], [2.184, 10.219, 19.835], [9.349, 0.555, 16.249], [5.619, 5.034, 19.959], [8.869, 9.191, 17.581], [0.331, 8.875, 21.797], [9.088, 3.296, 23.603], [3.835, 8.874, 21.794], [2.039, 2.264, 19.83], [3.582, 2.142, 14.7], [3.839, 6.152, 21.595], [3.354, 2.203, 17.677], [1.736, 4.339, 16.24], [7.33, 8.873, 21.796], [9.08, 9.987, 22.08], [7.333, 6.154, 21.595], [9.081, 0.852, 23.553], [1.154, 7.193, 17.566], [0.495, 6.428, 19.284], [5.583, 9.99, 22.083], [7.34, 3.624, 21.787], [2.084, 3.294, 23.597], [0.424, 0.925, 19.488], [4.051, 10.342, 17.924], [4.403, 1.258, 16.275], [8.649, 4.874, 19.917], [0.336, 6.155, 21.594], [5.588, 4.74, 22.072], [5.584, 0.855, 23.56], [0.332, 7.397, 23.183], [9.211, 7.397, 19.057], [3.834, 7.398, 23.183], [5.874, 2.509, 16.706], [9.079, 8.542, 23.608], [3.917, 4.758, 18.069], [7.757, 1.857, 16.095], [8.955, 10.322, 19.806], [7.293, 6.431, 19.33], [0.334, 2.151, 23.177], [2.083, 6.098, 23.55], [3.838, 3.622, 21.785], [2.084, 0.852, 23.55], [0.331, 0.903, 21.594], [0.666, 1.956, 17.711], [7.416, 1.212, 19.52], [7.33, 7.398, 23.184], [3.959, 7.713, 17.849], [1.951, 3.661, 18.049], [2.083, 9.986, 22.078], [5.566, 9.003, 18.408], [3.851, 6.293, 19.505], [5.593, 7.546, 19.797], [5.561, 2.298, 19.423], [10.46, 4.436, 18.384], [1.997, 10.006, 16.164], [3.841, 0.903, 21.596], [2.083, 8.541, 23.606], [3.743, 1.23, 19.506], [2.084, 5.041, 19.801], [7.331, 0.904, 21.597], [0.336, 3.624, 21.783], [5.58, 8.545, 23.612], [2.087, 4.738, 22.072], [9.084, 6.1, 23.552], [5.586, 3.298, 23.598], [8.386, 3.664, 15.498], [2.157, 7.591, 19.803], [2.865, 7.707, 14.405], [0.293, 9.787, 18.13], [3.695, 5.485, 13.329], [0.069, 4.213, 14.296], [7.18, 7.992, 17.838], [5.694, 10.302, 19.964], [5.573, 3.838, 18.361], [6.768, 5.179, 17.703], [7.124, 4.945, 15.874], [3.495, 5.897, 15.988], [0.671, 0.819, 16.274], [2.96, 9.513, 14.645], [9.41, 2.338, 19.964], [5.418, 0.47, 12.958], [0.931, 1.701, 14.597], [9.454, 0.374, 13.38]]}, "structure_after_r2SCAN": {"cell_angstrom": [10.5, 10.5, 29.0], "elements": "O O Si O O O O O O Si Si O Si Si Si O O O Si O O O Si O O O Si Si O O Si O O O Si O Si O O Si O O O O O Si O Si O Si Si O O Si Si Si O O O O O Si O O O O Si Si O O O O Hf O O Hf Hf O O Hf O O O Hf O O O O O O O O O Hf O O O Hf Hf O O Hf O Hf O O Hf O Hf O Hf O O O Hf O Hf Hf O O O O O Hf Hf O Hf Hf Hf Hf O O O O O O Hf O O O O Hf O O O O O O O Sr O O Ga O Ga Sr Ga Ga O Sr O Sr", "tags": "011110111000001011111011111000010110111000100010011000110110111011010101211221211111222112112222112221111222212121111222221121121111112211222222111111111111111111", "positions_angstrom": [[4.499, 5.243, 8.212], [2.019, 2.599, 9.832], [2.42, 1.672, 13.582], [6.155, 6.224, 12.707], [3.157, 7.673, 11.7], [5.368, 9.921, 8.042], [5.822, 3.59, 12.459], [9.536, 6.58, 13.454], [8.687, 4.772, 11.187], [0.792, 3.009, 8.863], [7.914, 2.068, 6.588], [8.447, 5.785, 8.722], [2.76, 0.124, 5.848], [0.438, 2.083, 6.078], [8.744, 6.107, 10.292], [2.792, 8.955, 5.434], [1.329, 6.171, 12.679], [10.154, 6.803, 10.746], [9.316, 3.537, 18.762], [7.643, 7.202, 10.795], [0.235, 8.75, 12.556], [0.823, 3.657, 5.693], [4.354, 8.105, 10.744], [6.044, 1.203, 10.014], [8.137, 2.74, 17.931], [7.614, 2.453, 11.149], [9.062, 3.182, 11.132], [3.788, 9.513, 8.235], [1.086, 4.467, 8.144], [6.609, 2.054, 5.583], [2.963, 7.455, 6.265], [4.949, 6.746, 10.122], [4.731, 3.863, 5.958], [2.747, 0.173, 13.014], [4.696, 5.18, 9.769], [4.02, 1.155, 5.429], [2.996, 3.093, 11.013], [9.246, 8.453, 15.498], [5.622, 8.644, 11.672], [8.201, 5.135, 7.265], [9.337, 1.757, 5.835], [6.716, 5.608, 6.696], [9.871, 2.63, 12.379], [8.079, 3.522, 7.292], [2.84, 0.066, 7.467], [6.01, 0.874, 8.458], [5.924, 4.141, 9.953], [5.057, 2.26, 6.116], [9.622, 5.495, 6.494], [8.549, 7.49, 14.414], [6.007, 2.795, 10.886], [3.342, 8.028, 7.742], [1.396, 0.926, 5.388], [5.08, 5.308, 6.683], [2.832, 6.704, 12.922], [5.395, 4.898, 13.267], [7.493, 1.018, 7.779], [7.592, 6.514, 15.182], [2.242, 2.854, 12.453], [1.676, 6.366, 6.282], [3.412, 4.635, 10.618], [6.805, 7.558, 12.113], [9.92, 3.003, 9.725], [4.261, 6.503, 5.885], [3.746, 9.309, 9.86], [5.613, 4.707, 14.85], [0.707, 5.04, 6.632], [10.562, 7.214, 12.293], [0.707, 1.94, 7.66], [4.363, 2.261, 11.137], [5.08, 1.998, 7.729], [7.667, 8.351, 13.26], [9.227, 4.658, 21.832], [7.312, 0.012, 17.52], [7.335, 0.976, 14.22], [3.976, 2.071, 22.937], [7.476, 2.072, 22.939], [4.736, 9.972, 14.904], [5.725, 6.02, 23.312], [2.307, 8.754, 17.906], [2.328, 10.134, 19.594], [9.459, 0.451, 16.072], [5.754, 4.944, 19.735], [9.004, 9.127, 17.401], [0.472, 8.794, 21.556], [9.228, 3.216, 23.361], [3.975, 8.793, 21.552], [2.176, 2.176, 19.618], [3.69, 2.052, 14.515], [3.979, 6.072, 21.353], [3.46, 2.089, 17.444], [1.881, 4.244, 16.025], [7.47, 8.792, 21.554], [9.22, 9.906, 21.839], [7.473, 6.074, 21.353], [9.221, 0.772, 23.311], [1.313, 7.083, 17.335], [0.636, 6.333, 19.052], [5.723, 9.91, 21.842], [7.48, 3.543, 21.545], [2.224, 3.213, 23.355], [0.561, 0.841, 19.26], [4.193, 10.239, 17.693], [4.523, 1.141, 16.065], [8.788, 4.78, 19.684], [0.476, 6.074, 21.352], [5.728, 4.66, 21.83], [5.724, 0.775, 23.318], [0.472, 7.317, 22.942], [9.362, 7.31, 18.877], [3.974, 7.318, 22.942], [5.995, 2.39, 16.485], [9.22, 8.462, 23.366], [4.054, 4.652, 17.859], [7.871, 1.749, 15.881], [9.08, 10.238, 19.546], [7.441, 6.351, 19.119], [0.474, 2.07, 22.935], [2.223, 6.018, 23.308], [3.978, 3.542, 21.543], [2.224, 0.771, 23.308], [0.472, 0.823, 21.352], [0.792, 1.866, 17.494], [7.536, 1.128, 19.286], [7.47, 7.317, 22.943], [4.101, 7.616, 17.625], [2.086, 3.565, 17.82], [2.223, 9.905, 21.836], [5.709, 8.904, 18.185], [3.989, 6.207, 19.274], [5.72, 7.452, 19.569], [5.685, 2.209, 19.193], [10.594, 4.343, 18.15], [2.116, 9.93, 15.95], [3.981, 0.823, 21.354], [2.223, 8.461, 23.364], [3.87, 1.137, 19.272], [2.222, 4.954, 19.568], [7.471, 0.823, 21.355], [0.476, 3.543, 21.541], [5.721, 8.464, 23.37], [2.227, 4.657, 21.83], [9.224, 6.02, 23.31], [5.726, 3.218, 23.356], [8.502, 3.564, 15.303], [2.286, 7.508, 19.575], [2.928, 7.635, 14.25], [0.443, 9.685, 17.919], [3.795, 5.417, 13.217], [0.177, 4.144, 14.151], [7.342, 7.91, 17.651], [5.837, 10.211, 19.73], [5.715, 3.753, 18.147], [6.918, 5.091, 17.513], [7.26, 4.85, 15.694], [3.595, 5.851, 15.821], [0.776, 0.714, 16.074], [3.032, 9.447, 14.402], [9.556, 2.256, 19.736], [5.506, 0.467, 12.771], [1.017, 1.614, 14.431], [9.552, 0.268, 13.166]]}, "run_times": ["melt and quench of 2 cells with the learned potential PET-MAD, 64 runs (162 atoms): 2,303 to 5,479 s each on 4 vCPUs (AMD EPYC, Intel Xeon).", "r²SCAN relaxation, 128 runs (162 atoms): 106 to 926 s each on 16 vCPUs (AMD EPYC, Intel Xeon).", "HSE06 single point, 4 runs (162 atoms): 407 to 569 s each on 16 vCPUs (AMD EPYC)."]}